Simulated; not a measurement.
{"material": "amorphous Hf₅₅Y₃₉Al₆ oxide", "family": "amorphous high-κ oxides", "design": {"base": "Hf", "second": "Al", "second_percent": 6, "third": "Y", "third_percent": 39, "fourth": null, "fourth_percent": 0, "nitrogen": 0}, "nominal_atomic_percent": {"Al": 2.16, "Hf": 19.82, "O": 63.96, "Y": 14.05}, "method": "One cell of this glass, which learned potentials quenched from the melt and DFT then relaxed. One cell's values scatter about the glass's. Springs kept the hot anions from pairing. So fast a quench leaves more disorder than a real glass has, and the composition may really crystallise or unmix. VASP then calculated the cells in r²SCAN+rVV10 at one k-point, without spin. A cell counts as relaxed if no force is over 0.15 eV/Å. A learned potential proposes how the ions follow a strain or a field, and directions in which it slides are pinned. That can leave one cell's modulus a fifth too high. The moduli are Voigt's averages, an upper bound. Neighbours are counted within 1.32 times the cation's usual distance to its three nearest anions, and their means are over the cations. The mean bond length averages each kind of bond's median. The formation energy is from the elements' crystals and molecules, whose runs had their own cutoff and k-meshes, with no correction. The electrons' responses are plain r²SCAN's. The spectrum is of independent electrons on a finer mesh, with the empty bands raised by HSE06's shift. Tauc's line is fitted where α is 30,000 to 200,000 per cm, and no gap is given where it ends well below the cells' lowest transitions. The index is at 633 nm, from ε∞ in a finite field, with that spectrum's dispersion.", "check_against_measurements": {"summary": "Against measurements on dense films and bulk glasses of oxides and oxynitrides, this method's mean error, and its root-mean-square error in a change, were: density 1% low and 5% (45 cases); Young's modulus 18% low and 21% (29 cases); index 1% high and 3% (34 cases); dielectric constant κ 3% low and 37% (76 cases); Tauc gap 13% low and 23% (31 cases, and 1 with no value). Over amorphous materials of all sorts, they were 1% high and 2% for 50 bond lengths, and 1% high and 13% for 53 coordination numbers. No formation energy or thermal conductivity was compared.", "properties": {"density": {"bar": "met", "least_change_taken_as_resolved": "12%"}, "Young's modulus": {"bar": "missed, with an error in a change of 21% (23% among films), against a bar of 11% and 64% for predicting no change", "least_change_taken_as_resolved": "26%"}, "refractive index": {"bar": "missed, with an error in a change of 4.1% among films, against a bar of 3.5% and 19% for predicting no change", "least_change_taken_as_resolved": "7%"}, "dielectric constant κ": {"bar": "missed, with an error in a change of 37% (45% among films), against a bar of 15% and 90% for predicting no change", "least_change_taken_as_resolved": "57%"}, "Tauc gap": {"bar": "missed, with an error in a change of 23%, against a bar of 9% and 39% for predicting no change", "least_change_taken_as_resolved": "26%"}, "mean bond length": {"bar": "missed, with an error in a change of 2.7% among films, against a bar of 2% and 22% for predicting no change", "least_change_taken_as_resolved": "4%"}, "mean coordination number": {"bar": "missed, with an error in a change of 13% (15% among films), against a bar of 10% and 69% for predicting no change", "least_change_taken_as_resolved": "17%"}}}, "atoms_in_the_cell": {"Al": 2, "Hf": 20, "O": 64, "Y": 14}, "density_g_per_cm3": 7.587, "youngs_modulus_gpa": 141.288, "mean_coordination": 6.417, "mean_bond_length_angstrom": 2.184, "formation_energy_ev_per_atom": -3.766, "bulk_modulus_gpa": 123.326, "shear_modulus_gpa": 53.965, "failures": [], "structure_from_the_learned_potential": {"cubic_cell_side_angstrom": 10.912, "positions_angstrom": {"Al": [[2.382, 5.075, 5.558], [6.605, 6.677, 5.697]], "Hf": [[3.625, 1.796, 0.931], [1.751, 7.462, 10.794], [1.158, 10.652, 0.184], [3.941, 3.514, 3.482], [8.657, 10.848, 10.153], [0.54, 4.067, 3.448], [1.737, 2.122, 8.708], [7.084, 4.29, 3.002], [3.948, 1.9, 6.461], [10.486, 2.261, 5.943], [6.55, 1.081, 3.4], [9.676, 7.371, 4.752], [7.507, 5.455, 9.821], [9.31, 2.881, 9.191], [0.49, 10.612, 7.265], [6.87, 8.391, 0.109], [1.938, 7.588, 7.131], [9.446, 2.098, 2.115], [6.728, 8.73, 3.664], [4.062, 9.262, 1.657]], "O": [[8.53, 1.738, 5.859], [7.545, 3.73, 8.687], [9.108, 4.081, 3.0], [6.563, 10.447, 4.977], [0.703, 6.14, 0.927], [10.433, 10.035, 9.942], [5.15, 5.009, 2.954], [10.631, 2.266, 3.916], [1.806, 1.897, 10.805], [4.623, 1.085, 10.347], [5.961, 6.915, 9.97], [3.215, 7.397, 1.545], [5.197, 9.486, 10.857], [2.284, 5.496, 7.355], [5.994, 5.686, 6.99], [3.572, 2.85, 8.392], [10.765, 7.17, 6.48], [7.498, 5.433, 4.742], [8.51, 0.449, 3.092], [7.407, 2.441, 2.045], [4.582, 0.002, 7.219], [1.833, 1.745, 6.727], [7.189, 5.293, 1.186], [2.017, 9.491, 6.537], [2.166, 2.556, 3.078], [7.818, 1.218, 8.829], [4.852, 1.921, 2.486], [5.856, 2.308, 6.996], [0.057, 3.598, 1.55], [2.943, 9.282, 3.537], [2.954, 5.911, 10.266], [0.764, 7.432, 8.953], [0.537, 3.717, 9.158], [8.596, 7.2, 10.739], [0.643, 8.829, 1.187], [10.881, 8.736, 4.043], [5.513, 4.492, 9.964], [3.524, 3.832, 1.171], [5.575, 10.235, 2.75], [6.225, 2.906, 4.371], [9.584, 9.819, 7.291], [9.53, 3.669, 7.158], [5.884, 7.884, 1.899], [10.596, 1.479, 8.066], [2.505, 6.921, 5.319], [2.796, 0.082, 1.607], [5.448, 7.773, 4.836], [7.88, 7.956, 5.601], [9.359, 1.722, 0.021], [3.653, 0.831, 4.79], [8.742, 6.118, 8.261], [0.697, 4.182, 5.6], [3.687, 7.926, 8.077], [8.057, 9.922, 0.872], [3.645, 3.764, 5.5], [0.089, 0.497, 1.833], [2.664, 9.28, 10.692], [8.492, 7.907, 3.014], [0.155, 0.341, 5.456], [7.604, 9.361, 9.195], [9.217, 4.47, 10.474], [2.348, 5.055, 3.638], [1.848, 0.072, 8.966], [10.697, 6.062, 3.55]], "Y": [[1.669, 0.519, 3.685], [5.764, 2.485, 9.154], [4.824, 5.757, 0.907], [7.674, 0.036, 6.827], [4.124, 9.646, 5.389], [4.019, 9.971, 9.088], [1.748, 7.39, 3.275], [4.353, 5.775, 8.473], [10.828, 5.279, 7.632], [7.34, 3.75, 6.361], [9.431, 8.073, 8.674], [1.58, 4.247, 0.184], [9.495, 5.746, 1.401], [9.776, 9.622, 2.328]]}}, "structure_relaxed_by_dft": {"cubic_cell_side_angstrom": 10.885, "positions_angstrom": {"Al": [[2.364, 5.06, 5.542], [6.684, 6.704, 5.793]], "Hf": [[3.59, 1.843, 0.97], [1.666, 7.493, 10.735], [1.177, 10.7, 0.187], [3.939, 3.579, 3.469], [8.826, 10.684, 9.775], [0.514, 4.009, 3.481], [1.819, 2.227, 8.698], [7.076, 4.33, 3.028], [3.981, 1.888, 6.409], [10.262, 2.12, 5.862], [6.532, 1.125, 3.341], [9.613, 7.343, 4.753], [7.463, 5.382, 9.866], [9.283, 2.862, 9.188], [0.513, 10.625, 7.478], [6.886, 8.399, 10.85], [1.915, 7.528, 7.171], [9.418, 2.102, 1.989], [6.565, 8.793, 3.505], [4.017, 9.267, 1.557]], "O": [[8.351, 1.694, 5.719], [7.499, 3.694, 8.694], [9.096, 4.049, 3.007], [6.514, 10.431, 4.827], [0.694, 6.177, 0.982], [10.694, 9.974, 9.69], [5.151, 5.084, 2.986], [10.561, 2.184, 3.869], [1.802, 1.989, 10.796], [4.546, 1.095, 10.346], [5.94, 6.854, 9.912], [3.168, 7.4, 1.503], [5.181, 9.453, 10.748], [2.261, 5.444, 7.328], [5.981, 5.62, 6.972], [3.647, 2.993, 8.35], [10.719, 7.169, 6.476], [7.588, 5.533, 4.742], [8.46, 0.468, 2.943], [7.37, 2.508, 1.988], [4.799, 10.807, 7.183], [2.02, 1.535, 6.836], [7.167, 5.35, 1.244], [2.024, 9.471, 6.692], [2.159, 2.541, 3.127], [7.803, 1.236, 8.806], [4.824, 1.98, 2.509], [5.911, 2.208, 7.003], [0.071, 3.596, 1.557], [3.016, 9.225, 3.512], [2.915, 5.937, 10.223], [0.705, 7.354, 8.898], [0.515, 3.777, 9.163], [8.551, 7.106, 10.639], [0.627, 8.859, 1.165], [10.847, 8.698, 4.019], [5.496, 4.44, 10.042], [3.49, 3.887, 1.238], [5.603, 10.327, 2.508], [6.181, 2.969, 4.364], [9.395, 10.12, 7.532], [9.455, 3.565, 7.118], [5.811, 7.897, 1.818], [10.671, 1.573, 8.072], [2.476, 6.924, 5.318], [2.78, 0.111, 1.617], [5.572, 7.816, 4.921], [8.06, 7.812, 6.117], [9.457, 1.542, 10.808], [3.667, 0.75, 4.808], [8.757, 5.879, 8.259], [0.7, 4.093, 5.601], [3.712, 7.858, 8.03], [8.267, 9.806, 0.609], [3.625, 3.738, 5.5], [0.11, 0.518, 1.847], [2.657, 9.271, 10.66], [8.375, 8.032, 3.178], [0.182, 0.301, 5.58], [7.464, 9.27, 9.039], [9.107, 4.306, 10.6], [2.314, 5.054, 3.648], [1.974, 0.199, 9.03], [10.629, 6.028, 3.592]], "Y": [[1.65, 0.504, 3.716], [5.757, 2.448, 9.189], [4.802, 5.812, 0.926], [7.278, 0.133, 6.837], [4.032, 9.505, 5.465], [4.0, 9.928, 9.019], [1.716, 7.368, 3.239], [4.328, 5.675, 8.47], [10.799, 5.183, 7.554], [7.303, 3.774, 6.383], [9.19, 7.937, 8.228], [1.579, 4.303, 0.206], [9.475, 5.703, 1.392], [9.739, 9.631, 2.303]]}}, "run_times": ["melt and quench on the learned potential PET-MAD-S 1.6 (with VASP's single points, to correct its pressure), 6 runs (97 to 100 atoms): 6,175 to 10,870 s each on 4 vCPUs (AMD EPYC).", "r²SCAN+rVV10 relaxation in VASP, 6 runs (97 to 100 atoms): 474 to 1,760 s each on 16 vCPUs (AMD EPYC).", "r²SCAN response to a field in VASP, 4 runs (97 to 100 atoms): 872 to 2,201 s each on 16 vCPUs (AMD EPYC, Intel Xeon).", "r²SCAN+rVV10 force constants in VASP, 4 runs (97 to 100 atoms): 725 to 944 s each on 16 vCPUs (AMD EPYC, Intel Xeon).", "r²SCAN+rVV10 elastic constants in VASP, 6 runs (97 to 100 atoms): 699 to 2,012 s each on 16 vCPUs (AMD EPYC, Intel Xeon).", "HSE06 levels in VASP, 4 runs (97 to 100 atoms): 222 to 334 s each on 16 vCPUs (AMD EPYC, Intel Xeon).", "r²SCAN optical spectrum in VASP, 4 runs (97 to 100 atoms): 671 to 1,182 s each on 16 vCPUs (AMD EPYC, Intel Xeon)."]}